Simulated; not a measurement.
{"step": "Ir(cod)(Cp)* → Ir(cyclo[CCH2CH2CHCHCH2CH2CH])(Cp)* + H*", "covered_by": "NH*, 14 in the cell, or 7.7 a nm²", "abbreviations": {"cod": "1,5-cyclooctadiene, C8H12", "Cp": "cyclopentadienyl, C5H5"}, "face": "Ir(211)", "about": "Part of a network of reactions for the thermal atomic layer deposition of Ir on itself. The slab was cut from the crystal at rev-vdW-DF2's lattice (a = 3.859 Å), and is 8.5 Å thick, with its lowest 50% of atoms held. It has (111) terraces three atoms wide, between (100) steps. In rev-vdW-DF2's tests of this slab with Cl, CO and an adatom, a finer k-mesh than the energies' moved an energy of adsorption by up to 0.008 eV (0.4%), a wider cell (where the site was the same) by 0.009 eV (0.5%), and more held layers by 0.02 eV (1.2%), where the percentages are of those energies' mean size.", "method": "Plane-wave PAW DFT in our DFT code. rev-vdW-DF2 made the structures and vibrations, from starts that learned potentials proposed, and r²SCAN+rVV10, optB88-vdW and RPBE are single points on those structures. optB88-vdW is close kin to rev-vdW-DF2, so their agreement shows little. RPBE has no dispersion, so it binds large fragments too weakly, to the slab and to each other. A star marks what is adsorbed. Energies are electronic, with no zero-point energy unless they say so. PET-MAD ran with D3 dispersion. The slab is Ir120, with its lowest 60 atoms held, in a cell of 1.82 nm² by 27.5 Å, with a dipole correction. Its k-mesh is 2×2 shifted for structures and 2×2 shifted for energies, which are extrapolated from a Gaussian smearing of 0.2 eV. Each energy had a search for lower electronic states. rev-vdW-DF2's also tested for a magnet, and the other methods have spin only where it found one. In a bond or a structure the slab's atoms are marked (s) and the layer's (l), and z is from the slab's highest atom under the layer alone. Atoms count as bonded within 1.22 times the sum of their covalent radii plus 0.1 Å, and hollows of different stacking aren't told apart. Wavenumbers are with the slab held still, so by the reduced mass the stretch of a bond to one of its atoms is too low, by up to about half where that atom is much the lighter. The layer is held still too, so the stretch of a heavy atom's bond to one of its light atoms can be several times too low. The layer's copies are spectators, and whatever the equation names is added to them. Every structure has that same count, which stay whole on the slab but are arranged anew, and its energy is taken against the layer alone, as its own search arranged it, which needn't be the lowest way. What is added can squeeze the spectators into the rest of a small cell, which can cost more than on a wide face at this coverage. Only a metal atom that is added, bare or in a complex, may bond to spectators, and not if one of its ligands is their like. Any other bond to one counts as another species, and so as another step. Whether such a layer would form, or last at a process's temperature, isn't tested here. Each reactant and product is at its lowest found, in a cell of its own with the whole layer. But Ir(cod)(Cp)* was sought by landing the free molecule, so a lower form may lie behind a barrier. A path may pass through such a form, and the values still count from the given one.", "the_layer_alone_in_rev-vdW-DF2": {"copies_by_their_bonds": {"N to 2 Ir": 7, "N to 3 Ir": 7}}, "search": "The learned potential PET-MAD began 18 scans and 40 guesses with the bonds half made, tried tops in 80 further arrangements of the spectators, and refined the lowest. A further search put DFT's top on the clean face among the spectators. DFT tried only the lowest few paths, and a lower one may exist. Moves between sites, of the spectators too, are taken to be faster than the step.", "known_errors": ["Against 15 barriers of small molecules on Ru, Rh, Ir and NiAl, derived from measurements (three are those of functionals that match molecular beams, one of them RPBE), the mean absolute error was 0.41 eV (46% of the mean size) in rev-vdW-DF2, 0.50 (55%) in r²SCAN+rVV10, 0.35 (39%) in optB88-vdW and 0.16 (18%) in RPBE. On average rev-vdW-DF2 put the 7 from the gas 0.56 eV (77%) too low, the 5 splittings on the surface 0.29 eV (31%) too low and the 3 recombinations 0.28 eV (22%) too high. In rev-vdW-DF2, 29 differences between them of over 0.2 eV (0.87 on average) were 58% off, and 86% had the right sign. So rev-vdW-DF2 missed our pass mark (0.2 eV and 25%, with differences under 50% off and 85% right in sign). RPBE met it. Trends between faces are barely tested. No measured case had a halogen, a precursor or a large ligand, or was on Mo or a silicide.", "In all 26 whole reactions that were checked against tabulated enthalpies (of metal halides, carbonyls and RuO₄), all four methods put the way from the gaseous precursor to the film too far uphill, by a mean 1.6 to 1.9 eV a molecule (47% to 57% of the mean size). Their spread doesn't show this error, and how it's shared among the steps is unknown.", "That check is of clean faces. Among spectators only two values were checked, water's binding among O on Ru and CO's barrier to burning among O on Rh (with 0.44 of a layer, against the measured 0.5), and the mean absolute error was 0.18 eV (20% of the mean size) in rev-vdW-DF2, 0.33 (37%) in r²SCAN+rVV10, 0.18 (21%) in optB88-vdW and 0.27 (30%) in RPBE. These are too few for a pass.", "A lower arrangement may exist. A fragment that is no step's reactant has seldom had such a start.", "Of 161 random states and tops on covered faces, a search twice as long from another seed found one lower by over 0.1 eV for 29 (18%), by 1.12 eV at most, and only a higher one for 25. It found one for 1 of the 2 that had none.", "In 14 random cases with no spin in the narrower cells, VASP's r²SCAN+rVV10 gave the saddles' heights over their two ends within 0.008 eV of this program's on average (1.0% of their mean size), and 0.04 eV at worst."], "outcome": "The top is a saddle that was converged on DFT's forces, with a negative curvature along its mode. DFT relaxations from its two sides gave the structures before and after it. Those could stop at 0.05 eV/Å, so either may be a shelf and no true minimum.", "top_above_the_reactants_eV": {"covered": {"rev-vdW-DF2": 1.06, "r²SCAN+rVV10": 1.29, "optB88-vdW": 0.88, "RPBE": -0.4, "range": "1.69 eV, 186% of their mean size (0.41 eV without RPBE)"}, "clean": {"rev-vdW-DF2": 0.23, "r²SCAN+rVV10": 0.24, "optB88-vdW": 0.28, "RPBE": -0.07}}, "top_above_the_free_molecule_eV": {"covered": {"rev-vdW-DF2": 0.0, "r²SCAN+rVV10": -0.42, "optB88-vdW": -0.12, "RPBE": 2.09, "range": "2.51 eV, 382% of their mean size (0.42 eV without RPBE)", "signs": "differ, but only by RPBE's"}, "clean": {"rev-vdW-DF2": -4.01, "r²SCAN+rVV10": -4.7, "optB88-vdW": -3.77, "RPBE": -0.93}}, "rise_of_the_top_from_the_clean_face_eV": {"rev-vdW-DF2": 4.01, "r²SCAN+rVV10": 4.28, "optB88-vdW": 3.64, "RPBE": 3.02, "range": "1.26 eV, 34% of their mean size (0.64 eV without RPBE)", "signs": "agree"}, "rates": {"about": "By transition-state theory, at kT/h over the highest in free energy of the top and the two sides, with no tunnelling, diffusion or count of equivalent paths. Where two fragments meet, a constant is per site, and is to be multiplied by both coverages. The adsorbate's atoms vibrate harmonically on a rigid slab, with imaginary modes and those under 50 cm⁻¹ raised to that, which understates the entropy of what is loosely bound. They leave out the layer's own vibrations and the entropy of its arrangements. The products apart have no energy here, so no rise to them is counted.", "°C": [200, 300, 400], "forward": {"rev-vdW-DF2_zero_point_change_to_the_top_eV": -0.18, "rev-vdW-DF2_prefactor_over_the_top_at_300_°C_per_s": "8.3e+13", "log10_rate_constant_per_s": {"rev-vdW-DF2": [4.4, 6.2, 7.4], "r²SCAN+rVV10": [2.0, 4.1, 5.7], "optB88-vdW": [6.3, 7.7, 8.7], "RPBE": [13.0, 13.1, 13.1], "range": [11.0, 9.0, 7.4], "range_without_RPBE": [4.3, 3.6, 3.0]}}, "from_the_gas": {"about": "Of an ideal gas that is trapped at every collision, and then either leaves or takes this step, on 15 sites a nm². It assumes a free way to where the path begins, which may be a ready hole in the layer, so the real chance may be orders of magnitude lower.", "collisions_per_site_and_s_at_10_Pa": [4200.0, 3800.0, 3500.0], "log10_chance_per_collision_if_the_way_in_is_free": {"rev-vdW-DF2": [-4.5, -4.5, -4.5], "r²SCAN+rVV10": [-0.3, -0.9, -1.4], "optB88-vdW": [-3.1, -3.4, -3.6], "RPBE": [-33.7, -28.8, -25.3], "range": [33.4, 27.9, 23.9], "range_without_RPBE": [4.2, 3.6, 3.1]}}}, "in_rev-vdW-DF2": {"apart": {"Ir(cod)(Cp)*": "Ir to 3 Ir; C to 1 Ir (×4)"}, "along_the_path": {"before": {"eV_against_the_top_on_the_structures_mesh": -0.19, "parting_C12–H13_Å": 1.15, "bonded": "H to 1 Ir"}, "top": {"eV_against_the_top_on_the_structures_mesh": 0.0, "parting_C12–H13_Å": 1.51, "bonded": "C to 1 Ir; H to 1 Ir"}, "after": {"eV_against_the_top_on_the_structures_mesh": -0.28, "parting_C12–H13_Å": 2.26, "bonded": "C to 1 Ir; H to 2 Ir"}}, "at_the_top": {"bonds_to_the_slab_Å": {"C12–Ir(s)": [2.23], "H13–Ir(s)": [1.76]}, "own_bonds_Å": {"Ir1–C2": 2.11, "Ir1–C4": 2.12, "C2–C4": 1.44, "C4–C6": 1.52, "C6–C9": 1.54, "Ir1–C12": 2.2, "C9–C12": 1.52, "Ir1–C14": 2.12, "C12–C14": 1.45, "C14–C16": 1.54, "C2–C19": 1.51, "C16–C19": 1.54, "Ir1–C22": 2.28, "Ir1–C24": 2.35, "C22–C24": 1.42, "Ir1–C26": 2.28, "C24–C26": 1.43, "Ir1–C28": 2.26, "C26–C28": 1.43, "Ir1–C30": 2.2, "C22–C30": 1.45, "C28–C30": 1.43}, "bader_charge_e": -0.03, "bader_charges_e": {"Ir1": 0.53, "C2": -0.08, "C4": -0.09, "C6": 0.05, "C9": 0.05, "C12": -0.25, "C14": -0.08, "C16": 0.05, "C19": 0.06, "C22": -0.09, "C24": -0.1, "C26": -0.13, "C28": -0.1, "C30": -0.12}, "work_function_eV": {"the_layer_alone": 3.64, "with_it": 3.63}, "wavenumbers_cm-1": "882i 35 39 54 70 78 114 116 125 154 193 199 246 282 287 306 326 331 390 407 452 500 534 563 574 604 680 687 696 774 777 798 803 809 816 825 842 851 880 881 899 905 926 973 979 980 998 1002 1005 1034 1056 1057 1082 1101 1140 1158 1183 1200 1217 1241 1245 1270 1281 1299 1312 1327 1336 1341 1344 1390 1405 1409 1413 1426 1431 1440 1463 2887 2887 2925 2930 2935 2948 2964 2971 2991 3001 3010 3077 3099 3121 3140 3149", "to_the_nearest_spectators_Å": ["H15–H(l) 1.86", "H17–H(l) 2.04", "H25–N(l) 2.46"], "structure_Å": "Ir1 0.00 0.00 3.49; C2 -0.72 0.90 5.26; H3 -0.13 0.58 6.13; C4 -1.70 -0.03 4.77; H5 -1.76 -0.99 5.29; C6 -3.00 0.44 4.15; H7 -3.30 1.41 4.59; H8 -3.81 -0.26 4.41; C9 -2.90 0.56 2.62; H10 -3.59 1.33 2.23; H11 -3.21 -0.40 2.17; C12 -1.49 0.84 2.12; H13 -1.03 -0.22 1.15; C14 -0.64 1.86 2.70; H15 0.09 2.32 2.02; C16 -1.18 2.86 3.73; H17 -0.70 3.84 3.55; H18 -2.26 3.01 3.58; C19 -0.87 2.41 5.17; H20 0.09 2.85 5.48; H21 -1.63 2.77 5.88; C22 2.06 -0.52 4.34; H23 2.50 0.03 5.16; C24 2.27 -0.27 2.96; H25 2.95 0.46 2.52; C26 1.46 -1.21 2.22; H27 1.41 -1.27 1.14; C28 0.80 -2.08 3.14; H29 0.18 -2.94 2.88; C30 1.13 -1.63 4.46; H31 0.80 -2.07 5.40; Ir(s) -1.62 0.87 -0.10; H(l) 1.39 1.41 1.05; H(l) -1.69 4.91 2.13; N(l) 5.12 0.84 1.45"}}, "notes": ["The two faces' tops are bound in unlike ways, so their difference includes a change of path.", "Where a top lies below the reactants or the products, the barrier is only the rise to the higher of those.", "In RPBE the reactant lies above the free molecule at this structure, so barriers and rates from that state mean little there."], "doubts": ["The barrier to getting through the layer from the gas has no estimate here, and may be what limits this step.", "Some of these results are doubtful; see the notes after them."], "notes_on_the_results": {"doubts": ["Ir(cod)(Cp)* has a ring that lies on the surface, and holds its Ir by only one carbon, so it's well on the way to splitting.", "Ir(cod)(Cp)* on the clean face has a ring that lies on the slab, and holds its Ir by only one carbon, so it's well on the way to splitting."]}, "run_times": ["a search for a fragment's layers with the learned potential PET-MAD (200 atoms): 4,865 s on 16 vCPUs (AMD EPYC).", "anneals by molecular dynamics, and relaxations with a learned potential, and not DFT (148 atoms): 34 s on one shared H100.", "relaxations with a learned potential, and not DFT (148 atoms): 1 s on one shared H100.", "rev-vdW-DF2 relaxation of a slab in our DFT code, 4 runs (148 atoms): 391 to 1,111 s each on 16 vCPUs (AMD EPYC, Intel Xeon).", "rev-vdW-DF2 single point on a slab in our DFT code, with a search for lower electronic states, 4 runs (148 to 179 atoms): 205 to 702 s each on 16 vCPUs (AMD EPYC, Intel Xeon).", "a search for a fragment's poses with the learned potential PET-MAD (151 atoms): 768 s on 16 vCPUs (AMD EPYC).", "a search for a step's saddles with the learned potential PET-MAD, 3 runs (151 to 179 atoms): 1,276 to 3,717 s each on 16 vCPUs (AMD EPYC).", "a search for a fragment's poses among spectators with the learned potential PET-MAD (179 atoms): 1,226 s on 16 vCPUs (AMD EPYC).", "rev-vdW-DF2 search for a saddle and its ends in our DFT code, with the learned potential PET-MAD choosing the steps (179 atoms): 5,889 s on 16 vCPUs (Intel Xeon).", "r²SCAN+rVV10 single point on a slab in our DFT code, with a search for lower electronic states, 2 runs (148 to 179 atoms): 312 to 475 s each on 16 vCPUs (AMD EPYC, Intel Xeon).", "optB88-vdW single point on a slab in our DFT code, with a search for lower electronic states, 2 runs (148 to 179 atoms): 103 to 108 s each on 16 vCPUs (AMD EPYC).", "RPBE single point on a slab in our DFT code, with a search for lower electronic states, 2 runs (148 to 179 atoms): 74 to 96 s each on 16 vCPUs (AMD EPYC).", "rev-vdW-DF2 force constants of an adsorbate by finite differences in our DFT code, 6 runs (179 atoms): 1,266 to 5,225 s each on 16 vCPUs (AMD EPYC, Intel Xeon)."]}